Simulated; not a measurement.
{"title": "Diffusion of Be through NbC, by C vacancies", "series": ["Be in conducting carbides, on a non-metal's site", "Guests in NbC, on the C site"], "method": "Plane-wave PAW DFT in our DFT code, in a neutral periodic cell of the ideal crystal, of fixed size, at 0 K, with no zero-point energy or spin–orbit coupling. The learned potential PET-OMat-S 1.0 proposed starting structures, and gives none of the values. r²SCAN relaxed them with quicker settings: a 2×2×2 k-mesh, a smearing of 0.2 eV, coarser grids, larger cores for a host's late metals, and plane waves that fade out around 390 eV. r²SCAN's energies are single points at those structures, on a 5×5×5 mesh (interpolated from a coarser one) with that cutoff at 390 eV and a search for lower electronic and magnetic states, and are extrapolated from a smearing of 0.1 eV to none. PBEsol, RPBE and optB86b-vdW gave single points on the coarse mesh, with spin only where r²SCAN has moments and with those structures stretched to each one's own lattice, and take r²SCAN's correction for the mesh.", "search": "The potential found 9 forms and tried 61 paths between them. r²SCAN then made 9 relaxations, screened the saddles that could matter by single points, and made 2 climbing-image elastic bands, from bent starts. No saddle's vibrations were calculated. The search allows one vacancy, within 5.8 Å of the guest, and at most one host atom on a wrong site, so it leaves out clusters of vacancies. This is diffusion through the perfect lattice, while in a real film grain boundaries are often much faster.", "definitions": "The migration barrier is the highest saddle of the lowest path found on which the guest can travel without end, over the defect's lowest form. The pair has to travel as a whole, so the vacancy must also get round the guest, or leave it and come back. A binding energy is positive where the two attract. The activation energies are the highest saddle over the lone guest on its site, with and without the cost of making the vacancy, and hold at low temperature while few guests are paired. But where a vacancy costs less than the binding energy, most guests on these sites are paired in equilibrium, so the one with equilibrium vacancies counts from the pair, and equals the migration barrier. Clusters aren't allowed for. A guest that prefers another sort of site has to pay that difference too. A removed host atom goes to a reservoir at either of two limits. Each is where the host meets that pure element (body-centred cubic Nb; diamond) or, if that comes first, where the other element's vacancies cost nothing. Each method has its own limits, which are named as in r²SCAN. These are outer bounds, which ignore antisites, the host's other compounds and any that the guest would form. A relaxation volume is by how much the defect would swell a free crystal, and directions are on the conventional cell's three axes.", "known_errors": "Against measurements, the main method's activation energies with equilibrium vacancies, taken at a pure element's chemical potential or midway between the two and not at these records' narrower limits, were 51% off on average (2.25 eV, and at worst 101% too high, for Mo in MoSi₂) for 10 cases in TiC, ZrC, NbC, NiAl, MoSi₂, TiSi₂, CoSi₂ and TiN, and 9 were too high. That misses our mark for the values. The other functionals erred alike. The cell's size and the search's limits explain a part. The rest, which wasn't tested, is probably that real samples are off stoichiometry, and diffuse by clusters of defects or along boundaries. So diffusion in a real film may be many decades faster. The barrier wasn't checked apart from the other terms. In tests, a final mesh 1.6 times as dense moved 9 barriers by 0.01 eV on average (0.4% of their size, and 0.03 eV at most), and 21 vacancies' formation energies by 0.03 eV on average (1.4% of their size, and 0.13 eV at most). Cells of twice the size moved 14 barriers by 0.09 eV on average (3.0% of their size, and 0.39 eV at most), and 12 vacancies' formation energies by 0.07 eV on average (2.3% of their size, and 0.29 eV at most). VASP in our DFT code's place moved 7 barriers by 0.01 eV on average (0.3% of their size, and 0.02 eV at most), and 4 vacancies' formation energies by 0.01 eV on average (0.3% of their size, and 0.02 eV at most). The search can miss a lower path or form. Of 53 routes that a test searched again, twice as hard and with other potentials, 4 ended with a saddle or a resting form over 0.1 eV lower, and 2 with one that much higher, by up to 23% of the barrier. Binding energies are less sure in proportion. The denser mesh moved 7 of them by 0.03 eV on average (9% of their size, and 0.06 eV at most), and the larger cells moved 10 by 0.04 eV (10%, and 0.14 eV at most).", "host": {"name": "NbC", "structure": "rock salt", "space_group": "Fm-3m (225)", "r²SCAN lattice constants, Å": [4.482, 4.482, 4.482], "r²SCAN bulk modulus, GPa": 311, "supercell": "128 sites, at least 12.68 Å from their images", "formation energy, eV per atom": {"r²SCAN": -0.69, "PBEsol": -0.63, "RPBE": -0.61, "optB86b-vdW": -0.65}, "r²SCAN mean Bader charges, e": {"Nb": 1.85, "C": -1.85}}, "values": {"migration barrier, eV": {"r²SCAN": 2.37, "PBEsol": 2.36, "RPBE": 2.15, "optB86b-vdW": 2.36}, "binding energy of the lowest pair, eV": {"r²SCAN": -0.07, "PBEsol": -0.15, "RPBE": -0.13, "optB86b-vdW": -0.11}, "activation energy at a fixed concentration of vacancies, eV": {"r²SCAN": 2.44, "PBEsol": 2.5, "RPBE": 2.28, "optB86b-vdW": 2.47}, "r²SCAN binding energy of a pair 5.49 Å apart, eV": -0.1, "the path's highest hop that moves the guest": {"in which": "the guest moves 1.97 Å", "its top over the lowest pair, eV": {"r²SCAN": 2.23, "RPBE": 2.04, "optB86b-vdW": 2.18}}, "directions": "That barrier is for travel in all three dimensions."}, "rates": {"about": "Each is log₁₀ of a rate in s⁻¹, as ν exp(−E/kT) with that functional's energy. ν is 15 THz, the frequency in a sine-shaped well of the limiting hop's r²SCAN height, length and mass. That leaves out the entropy and the number of equivalent hops, which can add two or more decades, and an error of 0.1 eV is 0.75 decades at 400 °C.", "one pair's passages over the highest saddle": {"100 °C": {"r²SCAN": -18.8, "PBEsol": -18.7, "RPBE": -15.8, "optB86b-vdW": -18.7}, "400 °C": {"r²SCAN": -4.6, "PBEsol": -4.5, "RPBE": -2.9, "optB86b-vdW": -4.5}, "800 °C": {"r²SCAN": 2.0, "PBEsol": 2.1, "RPBE": 3.1, "optB86b-vdW": 2.1}}}, "the lowest form, in r²SCAN": {"form": "The guest is on a site of C, 0.02 Å from its centre. Empty site: C (4.5 Å from the guest).", "guest's nearest atoms' distances, Å": {"Nb": [2.24, 2.32, 2.32, 2.33, 2.33, 2.34]}, "guest's Bader charge, e": 0.14, "guest's Bader volume, Å³": 6.9, "guest's moment, μB": 0.0, "relaxation volume, Å³": 2.4, "atoms around the guest (x y z from it, Å)": "Nb 2.24 0.00 0.00; Nb -0.02 -2.32 0.00; Nb -0.02 0.00 -2.32; Nb -0.02 2.33 0.00; Nb -0.02 0.00 2.33; Nb -2.34 0.00 0.00; C 2.23 0.00 2.24; C 2.23 2.24 0.00; C 2.23 0.00 -2.24; C 2.23 -2.24 0.00; C -0.02 2.25 -2.24; C -0.02 -2.24 2.25; C -0.02 2.25 2.25; C -0.02 -2.25 -2.25; C -2.26 -2.25 0.00; C -2.26 0.00 -2.25; C -2.26 2.25 0.00; C -2.26 0.00 2.25"}, "the highest saddle, in r²SCAN": {"on a hop in which": "an atom of C moves 1.92 Å", "that atom's nearest atoms' distances, Å": {"Be": [1.93], "Nb": [2.01, 2.08, 2.14]}, "guest's nearest atoms' distances, Å": {"C": [1.93], "Nb": [2.3, 2.31, 2.34, 2.39, 2.46]}, "guest's Bader charge, e": 0.18, "guest's Bader volume, Å³": 7.2, "guest's moment, μB": 0.0, "relaxation volume, Å³": 7.6, "atoms around the guest (x y z from it, Å)": "C -0.35 1.31 1.38; Nb 0.19 -0.42 2.25; Nb 0.05 2.27 -0.42; Nb -2.31 -0.15 -0.34; Nb 2.37 -0.21 -0.25; Nb 0.01 -2.45 -0.21; Nb 0.05 -0.19 -2.51; C 2.28 -0.23 2.03; C 2.26 2.05 -0.26; C -2.27 2.09 -0.30; C 0.04 -2.53 2.03; C 0.03 2.06 -2.55; C -2.21 -2.42 -0.22; C -2.22 -0.19 -2.46; C 2.28 -2.44 -0.24; C 2.27 -0.19 -2.48; C 0.03 -2.42 -2.46"}, "path": {"about": "Energies here are r²SCAN's with the quicker settings, over form A, which is the lowest with the final ones. These hops can be repeated without end, and each round advances the guest by 1.58 Å along [1 0 -1] on average.", "forms": {"A": {"energy, eV": 0.0, "form": "The guest is on a site of C, 0.02 Å from its centre. Empty site: C (4.5 Å from the guest)."}, "B": {"energy, eV": 0.06, "form": "The guest is on a site of C, 0.03 Å from its centre. Empty site: C (3.1 Å from the guest)."}, "C": {"energy, eV": 1.36, "form": "The guest is on a site of C, 0.14 Å from its centre. Empty or shared sites: C (3.0 Å from the guest), C (3.0 Å from the guest). An atom of C lies off the sites, 1.68 Å from the guest."}, "D": {"energy, eV": 1.28, "form": "The guest lies off the sites, 1.89 Å from the nearest. Empty sites: C (2.0 Å from the guest), C (2.0 Å from the guest)."}}, "hops": [{"from": "B", "to": "C", "in which": "an atom of C moves 1.92 Å"}, {"from": "C", "to": "B", "in which": "an atom of C moves 1.92 Å"}, {"from": "B", "to": "D", "in which": "the guest moves 1.97 Å", "top, eV": 2.04}, {"from": "D", "to": "B", "in which": "the guest moves 1.97 Å", "top, eV": 2.04}]}, "notes_on_the_results": {"doubts": ["In PBEsol and RPBE, unlike r²SCAN, this ideal crystal would gain by forming vacancies or its elements at any chemical potentials, so they have no values at the limits. In PBEsol that may come only from a slight distortion of the perfect supercell."]}, "run_times": ["r²SCAN relaxation of the perfect supercell, in our DFT code (128 atoms): 99 s on 16 vCPUs (AMD EPYC).", "r²SCAN single points at the full cutoff, on the fine mesh with a search for lower electronic states, and on the coarse mesh, in our DFT code, 2 runs (127 to 128 atoms): 658 to 703 s each on 16 vCPUs (AMD EPYC).", "single points in PBEsol, RPBE, optB86b-vdW, in our DFT code, 2 runs (127 to 128 atoms): 95 to 96 s each on 8 vCPUs (AMD EPYC).", "relaxations of a reference crystal or molecule in each functional, in our DFT code, 8 runs (1 to 8 atoms): 4 to 12 s each on 8 vCPUs (AMD EPYC).", "a search for forms and paths with the learned potential PET-OMat-S 1.0, which only proposes structures (127 atoms): 491 s on 8 vCPUs (Intel Xeon).", "a stretch of the search for the lowest path, which is many r²SCAN relaxations and elastic bands, in our DFT code (127 atoms): 97 s on one H100.", "r²SCAN single points at the full cutoff, on the fine mesh with a search for lower electronic states, and on the coarse mesh, in our DFT code, 5 runs (127 to 128 atoms): 25 to 37 s each on one H100.", "single points in PBEsol, RPBE, optB86b-vdW, in our DFT code, 2 runs (127 to 128 atoms): 13 to 26 s each on one H100.", "a search for single sites' forms with the learned potential PET-OMat-S 1.0, which only proposes structures, 2 runs (127 to 128 atoms): 47 to 370 s each on 4 vCPUs (AMD EPYC, Intel Xeon).", "r²SCAN relaxations of one site, in our DFT code, 2 runs (127 to 128 atoms): 92 to 100 s each on 8 vCPUs (AMD EPYC, AMD EPYC 9755)."]}